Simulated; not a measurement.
{"formula": "Li2TeI6", "space_group": "R-3", "property": "refractive index and optical absorption", "method": {"name": "r²SCAN with spin–orbit coupling, by independent particles, with the shift that would give HSE06's gap without the coupling, and without excitons, local fields or phonons", "program": "dft", "known_error": "In our tests it missed 15 measured gaps of compounds of Tl, Pb or Bi by 0.4 eV on average, mostly too low, and eight refractive indices were 4% too high."}, "notes": ["Each transition is smeared by 0.1 eV, which limits how well an onset is placed.", "Local fields would lower the index and the absorption most for light polarised perpendicular to its layers. In our tests on four layered semiconductors, that index less the one within the layers was 0.2 to 0.6 too high, so a large birefringence may be half the real one, and a small one many times too small or of the wrong sign.", "The onsets share the error of HSE06's gap. In our tests on 150 semiconductors to which it gave 1 to 4 eV, HSE06 missed the measured gap by 0.3 eV on average, and was up to about 1 eV too narrow in ionic ones.", "The remaining notes are on the crystal's structure and ground state.", "The gap of a halide in r²SCAN+rVV10 is typically 25 to 35% too narrow, by our tests.", "With spin–orbit coupling a gap in r²SCAN+rVV10 is usually too narrow, so it needn't be nearer the real one than the gap without."], "values": {"refractive_index_at_long_wavelengths": 2.72, "electronic_permittivity": 7.42, "refractive_index_at_589_nm": 3.69, "refractive_index_at_589_nm_by_polarisation": {"across c": 3.75, "along c": 3.56}, "birefringence_at_long_wavelengths": 0.06, "birefringence_at_589_nm": 0.19, "abbe_number": null, "onset_of_direct_absorption_at_1_per_μm_eV": 2.15, "onset_above_band_gap_eV": 0.06, "onset_of_direct_absorption_at_10_per_μm_eV": 2.26, "direct_absorption_at_589_nm_per_μm": 0, "efficiency_of_an_ideal_solar_cell_0.5_μm_thick_by_direct_absorption_percent": 19.0}, "structure": {"cell": {"a": 7.284, "c": 20.431}, "sites": [["Li", "6c", 0, 0, 0.3326], ["Te", "3a", 0, 0, 0], ["I", "18f", -0.0002, 0.3365, 0.7502]], "relaxed_in": "r²SCAN+rVV10", "starting_structure": "a calculated one, made by putting other elements into a structure from the Materials Project or the Crystallography Open Database and relaxing it with the learned potential PET-OMat"}, "ground_state": {"method": "r²SCAN+rVV10", "program": "dft", "energy_above_hull_meV_per_atom": 0, "magnetic_order": "none"}, "notes_on_the_results": {"notes": ["Every transition is moved up by 0.39 eV, which without the coupling would make the least direct gap 2.59 eV, as in HSE06. The coupling narrows r²SCAN's least direct gap by 0.44 eV, to 1.76 eV, which the shift makes 2.15 eV. It narrows r²SCAN's band gap by 0.48 eV, and the same change turns the 2.57 eV in HSE06 into 2.09 eV.", "Up to 9 eV, the mean ε₂, smoothed by 0.1 eV, has peaks of 14 at 2.9 eV, 0.90 at 5.6 eV and 8.1 at 7.7 eV.", "The mean index rises by 0.3305 from 656 to 486 nm, for an Abbe number of 8.2, which doesn't count, since the crystal absorbs at or near those wavelengths.", "Sunlight (AM1.5G) offers 12.6 mA/cm² above the band gap of 2.09 eV, of which a film 500 nm thick on a mirror, with no reflection at its front, absorbs 11.5 by direct transitions. With only the radiative loss of a perfect absorber with that gap, a film's efficiency would be 19.0%.", "Without the coupling, by the same functional and shift, absorption would reach 1 per μm at 2.59 eV, which is 0.02 eV above its band gap of 2.57 eV; the index at 589 nm would be 3.25; a film's efficiency would be 10.7%."]}, "run_times": {"this_property": ["r²SCAN single point, 2 runs (9 atoms): 11 s (50 k-points) and 19 s (5×5×5 k-mesh) on 4 vCPUs (Intel Xeon).", "r²SCAN single point with band energies, 2 runs (9 atoms, 50 k-points): 24 s (bands at 15 k-points) and 27 s (bands at 52 k-points) on 4 vCPUs (Intel Xeon).", "r²SCAN single point with band energies (9 atoms, 50 k-points, bands at 75 k-points): 20 s on 16 vCPUs (Intel Xeon).", "HSE06 single point with band energies (9 atoms, 50 k-points, bands at 5 k-points): 39 s on 16 vCPUs (Intel Xeon).", "r²SCAN+SOC single point with band energies (9 atoms, 50 k-points, with a search for the band edges over many further k-points): 20 s on 16 vCPUs (Intel Xeon).", "r²SCAN+SOC single point with independent-particle optics (9 atoms, 4×4×4 k-mesh, 12×12×12 k-mesh for the optics, 232 bands): 9.2 min on 16 vCPUs (Intel Xeon).", "r²SCAN single point with independent-particle optics (9 atoms, 4×4×4 k-mesh, 12×12×12 k-mesh for the optics, 116 bands): 57 s on 16 vCPUs (Intel Xeon).", "r²SCAN single point with independent-particle optics (9 atoms, 4×4×4 k-mesh, 116 bands, k·p interpolation between the k-points): 55 s on 4 vCPUs (Intel Xeon).", "Together these used 3.2 vCPU-hours."]}}